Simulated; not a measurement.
{"formula": "PuB4O8", "space_group": "C2/c", "property": "refractive index and optical absorption", "method": {"name": "r²SCAN by independent particles, moved to HSE06's gap, without excitons, local fields, phonons or spin–orbit coupling", "program": "dft", "known_error": "We have no test on magnets, and in our tests on 54 other crystals with direct gaps over 1.2 eV, it missed the refractive index measured below the gap by 3% on average."}, "notes": ["Spin–orbit coupling, which is left out, splits a partly filled f shell, and may change the gap and this spectrum markedly.", "The onsets share the error of HSE06's gap. We have no test on such magnets, and in our tests on four magnetic dioxides of actinides HSE06 missed the measured gap by 0.3 eV on average.", "Coordinates of k are in the reciprocal axes of the conventional cell.", "The remaining notes are on the crystal's structure and ground state.", "A partly filled 5f shell has several states in r²SCAN, and a calculation can end in one that is up to 0.1 eV per atom above the lowest, with another gap and another ranking of the magnetic orders.", "r²SCAN puts the filled 5f levels of plutonium too high and the empty ones too low, so the real gap may be much wider than r²SCAN's, as it was by 1.5 to 2 eV in our tests of three dioxides.", "r²SCAN can choose the wrong magnetic order, or give one to a crystal that really has none."], "caution": "Some of these results are doubtful; see the notes after them.", "values": {"refractive_index_at_long_wavelengths": 1.95, "electronic_permittivity": 3.8, "refractive_index_at_589_nm": 2.01, "refractive_index_at_589_nm_by_polarisation": {"at 31° from b": 1.97, "at 35° from a": 1.99, "at 8° from c": 2.07}, "birefringence_at_long_wavelengths": 0.078, "birefringence_at_589_nm": 0.103, "abbe_number": 16, "onset_of_direct_absorption_at_1_per_μm_eV": 3.04, "onset_above_band_gap_eV": 0.06, "onset_of_direct_absorption_at_10_per_μm_eV": 3.45, "direct_absorption_at_589_nm_per_μm": 0, "efficiency_of_an_ideal_solar_cell_0.5_μm_thick_by_direct_absorption_percent": 4.1}, "structure": {"cell": {"a": 15.813, "b": 4.228, "c": 7.257, "beta": 114.09}, "sites": [["Pu", "4e", 0, 0.1469, 0.25], ["B", "8f", 0.1399, 0.3121, 0.9963], ["B", "8f", 0.1947, 0.1971, 0.7039], ["O", "8f", 0.0516, 0.2265, 0.9975], ["O", "8f", 0.1314, 0.1936, 0.8018], ["O", "8f", 0.1539, 0.3511, 0.5107], ["O", "8f", 0.2166, 0.1441, 0.1688]], "relaxed_in": "r²SCAN", "starting_structure": "a guess, made by putting other elements into another crystal's structure, and relaxing or resizing it with learned potentials"}, "ground_state": {"method": "r²SCAN", "program": "dft", "energy_above_hull_meV_per_atom": 6, "magnetic_order": "ferromagnetic", "kind_of_order_is_decided_in_this_method": false}, "notes_on_the_results": {"notes": ["Every transition is moved up by 1.58 eV, which makes the least direct gap 3.02 eV, as in HSE06. The band gap in HSE06 is 2.98 eV, and without phonons nothing is absorbed between the two.", "The transition across r²SCAN's least direct gap, at a point near k = (1.04, 0.22, −0.08), is forbidden or nearly so: its Kane energy 2|p|²/m is under 0.01 eV. No transition at that point up to 3.0 eV higher has a mean Kane energy of 1 eV.", "Some polarisation reaches 1 per μm at 3.02 eV, and at 3.13 eV all of them do, a spread of 0.11 eV. The first polarisation lies at 20° from b and the last nearly perpendicular to the bc plane, 85° apart.", "Up to 10 eV, the mean ε₂, smoothed by 0.1 eV, has peaks of 1.4 at 3.6 eV, 1.7 at 5.5 eV and 0.93 at 8.3 eV.", "Sunlight (AM1.5G) offers 2.0 mA/cm² above the band gap of 2.98 eV, of which a film 500 nm thick on a mirror, with no reflection at its front, absorbs 1.7. With only the radiative loss of a perfect absorber with that gap, a film's efficiency would be 4.1%. That is as uncertain as the absorption near the edge.", "The shift exceeds the gap that it corrects, so the strength of the absorption near the edge is uncertain. Where that absorption is strong, the index is uncertain too, even at long wavelengths. In a magnet one shift for all transitions is crude, and those within an ion's own shell, which colour many such crystals, are missing. Its magnetic order, with its orbitals, has less symmetry than the given structure, and so adds to any difference between polarisations. Domains, or warmth, would average that part out. With Pu, spin–orbit coupling could lower the edge by anything from almost nothing to about 1.2 eV, and no value from this spectrum is corrected for that. If p, d or f levels of Pu form a band edge, spin–orbit coupling mixes them, which can brighten a weak or forbidden transition, though not one that parity forbids, and can shrink the spread between polarisations. r²SCAN misplaces the f levels of Pu, so the transitions from or to them are unreliable.", "The remaining notes are on the crystal's structure and ground state.", "The ground state's moments on plutonium are the spins alone, without the orbital moments that spin–orbit coupling brings. The real moments on plutonium, and their order, may be quite different, or they may vanish.", "The magnetic order is undecided, since an order that lay near or below parallel spins in rougher runs has no final run on this structure.", "A distortion to a lower symmetry strains the crystal by up to 0.2% and shifts atoms by up to 0.03 Å, which is averaged out in the structure that is given."]}, "run_times": {"this_property": ["HSE06 single point with band energies, 2 runs (26 atoms, 45 k-points, bands at 10 k-points, spin-polarised): 15 to 16 min each on 16 vCPUs (Intel Xeon).", "PBEsol+U single point, 2 runs (26 atoms, 12 k-points, spin-polarised): 28 to 56 s each on 4 vCPUs (Intel Xeon).", "PBEsol+U search for the lowest filling of the orbitals (26 atoms, 12 k-points, spin-polarised, light settings): 2.0 min on 4 vCPUs (Intel Xeon).", "r²SCAN single point with independent-particle optics, 2 runs (26 atoms, 210 k-points, spin-polarised): 5.1 min (1 k-point for the optics, 55 empty bands) and 39 min (82 empty bands, k·p interpolation between the k-points) on 16 vCPUs (Intel Xeon).", "Together these used 20 vCPU-hours."]}}